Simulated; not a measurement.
{"capacitor": "A film of wurtzite Al₀.₈₆B₀.₁₄N (0001), 8 cation planes thick, at the polar bulk's lattice, between N-ended NbN(111) electrodes", "model": "It's a periodic stack at 0 K, which starts as one domain with abrupt, coherent interfaces, though the search may move their outermost anions. One slab of the electrode joins the film's top to the next image's bottom, which shorts the capacitor. The cell's area is 55.8 Å², each plane has 7 of the film's cations, and the electrodes are strained onto it. The alloy is one ordered arrangement, with the same composition in every layer, and its rarer cations in zigzag chains of neighbours across the film, so its gap can differ from a random alloy's. Unless a change is named, the film starts stoichiometric, in whole bilayers. Polarisation is counted from the flat, layered form's, so it points to the metal-polar face.", "method": "Plane-wave PAW DFT in VASP 6.6.1 at 520 eV, with 4 irreducible k-points, Gaussian smearing of 0.15 eV and no spin. For each face the learned potential PET-MAD proposed structures, from a basin-hopping search of the registry and the outermost atoms' places, at one orientation of the electrode. Where it found several low ones, they were ranked by three DFT steps each, in a film of 6 cation planes whose middle was held as in the bulk. The whole stack's atoms and its third cell vector were then relaxed in r²SCAN+rVV10, with PET-MAD proposing the steps. Every other method is a single point on that structure. A barrier is the distance from the Fermi level to the film's band edge, extrapolated to its outermost cations along the straight line of the electrostatic potential at its middle's atoms, whose slope is the field. In a polar (001) fluorite that line is fitted with a tail from each face, which falls to 31% a plane, so its field is the one that the middle would have without the faces' distortions. r²SCAN+rVV10's edges are those of a crystal that repeats the film's middle, on a Γ-centred mesh and without spin–orbit coupling. Each other method's edges are those, moved by its difference from r²SCAN+rVV10 in the bulk. r²SCAN+rVV10, PBEsol, LDA and RPBE, whose gaps are too small, are each self-consistent in the whole stack. The values with HSE06's edges keep r²SCAN+rVV10's potential and Fermi level in the stack. The polarisation is the Berry phase of the crystal that repeats the middle, and the displacement field adds the electrons' response to the film's field, by PBEsol's optical permittivity. A layer's offset is null where it lacks a fifth or more of the bulk's anions. A contact is a pair within 1.2 times the sum of its covalent radii, and isn't a bond where anions lie between two metals.", "known_errors": "These ideal interfaces miss our marks against measured ones, which are rough, oxidised and full of defects. Our 52 barriers with HSE06's edges are a mean of 0.6 eV (28%) off, counting three that we couldn't calculate as wholly wrong, and their changes between electrodes 0.47 eV (94%), with 71% of signs right. In GaN the Fermi level always came out too near the valence band, by up to 1.2 eV. In our own tests, HSE06 in the whole stack differed from its edges alone by a mean of 0.15 eV, and by up to 0.7 (25%). An electrode twice as thick moved two stacks' barriers by up to 0.07 eV (3%), and Quantum ESPRESSO matched VASP's PBEsol barriers to a mean of 0.01 eV (under 1%). The barriers' changes on switching also miss our mark. Eight are a mean of 0.7 eV (130%) from measured ones, which is worse than guessing no change. SrRuO₃'s screening length on BaTiO₃ is 2.1 and 3.4 times two measured ones. An electrode twice as thick moved two stacks' changes by 0.05 eV (14 and 10%). Faces of nearly the same energy can have very different barriers, and the search can miss a lower one. Between HfO₂, Hf₀.₅Zr₀.₅O₂ and ZrO₂ on one electrode, beyond the usual shift between those films, 30% of the barriers differed by over 0.25 eV (14% of their mean), and the worst by 2.5 eV, which can reverse the change on switching. So such a difference may come from the face that was found, and not from the film or electrode.", "numerical_checks": "The relaxation took 10 DFT points, and left a largest force of 0.031 eV/Å. A single point with spin ended with no moment over 0.05 µB.", "doubts": ["Some of these results are doubtful; see the notes after them."], "the_film's_bulk": {"lattice": "stress-free", "atoms_in_its_cell": 28, "that_cell's_r²SCAN+rVV10_edges_A": [8.015, 8.035, 4.827], "angles_deg": [90.0, 90.0, 120.0], "gaps_eV": {"r²SCAN+rVV10": 5.15, "PBEsol": 4.47, "LDA": 4.57, "RPBE": 4.58, "TASK": 6.17, "HSE06": 5.92}, "the_polar_phase's_r²SCAN+rVV10_polarisation_across_the_film_uC_per_cm2": 138.1, "its_PBEsol_optical_permittivity": 4.79}, "the_electrodes": {"crystal": "rock-salt NbN", "face": "N-ended NbN(111)", "r²SCAN+rVV10_bulk_a_b_c_A": [4.403, 4.403, 4.403], "principal_strains_to_fit_the_film_percent": [-2.4, -2.7], "atomic_planes": 7, "atoms_in_its_first_plane": {"N": 7}}, "polarised_upwards": {"outcome": "Its middle is no longer one crystal: its layers differ, or its cells side by side do, as in domains. So no barrier or polarisation is given.", "between_the_outermost_cation_planes_A": 17.26, "r²SCAN+rVV10_cation_planes_from_the_bottom": {"height_A": [0.0, 2.4, 4.81, 7.21, 9.63, 12.05, 14.58, 17.26], "cations'_offset_above_their_layer's_anions_A": [0.57, 0.54, 0.54, 0.54, 0.55, 0.55, 0.54, 0.59], "that_offset_in_the_bulk_A": [0.56, 0.56, 0.56, 0.56, 0.56, 0.56, 0.56, 0.56], "states_at_the_Fermi_level_per_eV_and_cation": [0.00049, 4.6e-05, 5.3e-06, 3.9e-06, 2.5e-05, 0.00015, 0.001, 0.0077], "cations'_mean_Bader_charge_e": [2.37, 2.37, 2.36, 2.36, 2.36, 2.37, 2.36, 2.37]}, "r²SCAN+rVV10_interfaces": {"bottom": {"outermost_cations_to_the_electrode's_first_plane_A": 3.34, "that_plane's_buckling_A": 0.74, "outermost_non-metals'_heights_beyond_those_cations_A": {"N": [0.31, 0.4, 0.43, 0.63, 0.67, 0.69, 0.84]}, "contacts_from_the_film_to_the_electrode": [{"pair": "N–Nb", "per_nm2": 10.8, "shortest_and_mean_A": [1.91, 2.23]}, {"pair": "B–Nb", "per_nm2": 1.8, "shortest_and_mean_A": [2.6, 2.6]}, {"pair": "Al–Nb", "per_nm2": 14.3, "shortest_and_mean_A": [2.92, 3.17]}], "this_face_has_reacted": "The electrode took 1 of the film's N in each cell, against 7 of its cations in a plane.", "Bader_charge_of_the_electrode's_nearer_half_e_per_nm2": 3.35, "outermost_non-metals'_mean_Bader_charges_e": {"N": -2.17}, "search": "PET-MAD relaxed 192 structures, and DFT tried 4. In J/m² over the chosen one they had 0.06, 0.00, 0.15, 0.18 in r²SCAN+rVV10, roughly, and -0.00, 0.00, 0.16, 0.17 on PET-MAD."}, "top": {"outermost_cations_to_the_electrode's_first_plane_A": 1.66, "that_plane's_buckling_A": 0.24, "outermost_non-metals'_heights_beyond_those_cations_A": {"N": [-0.82, -0.79, -0.77, -0.77, -0.69, -0.65, 0.39]}, "contacts_from_the_film_to_the_electrode": [{"pair": "N–N", "per_nm2": 1.8, "shortest_and_mean_A": [1.39, 1.39]}, {"pair": "B–N", "per_nm2": 1.8, "shortest_and_mean_A": [1.51, 1.51]}, {"pair": "Al–N", "per_nm2": 12.6, "shortest_and_mean_A": [1.84, 1.99]}, {"pair": "Al–Nb", "per_nm2": 12.6, "shortest_and_mean_A": [2.82, 3.18]}], "the_film_is_reconstructed_here": "Its last bilayer has flipped over, with N outside its cations, and its outermost cations lie up to 1.7 Å from the bulk's sites, and its atoms under the outermost cations lie up to 0.5 Å from the bulk's sites.", "this_face_has_reacted": "The electrode took 1 of the film's N in each cell, against 7 of its cations in a plane.", "Bader_charge_of_the_electrode's_nearer_half_e_per_nm2": -7.83, "outermost_non-metals'_mean_Bader_charges_e": {"N": -2.2}, "search": "PET-MAD relaxed 192 structures, and DFT tried 4. In J/m² over the chosen one they had 0.00, 0.04, 0.03, 0.01 in r²SCAN+rVV10, roughly, and 0.00, 0.06, 0.11, 0.12 on PET-MAD."}}, "r²SCAN+rVV10_structure": {"formula": "N84B8Al48Nb21", "cell_A": [[8.015, 0.0, 0.0], [-4.021, 6.956, 0.0], [-0.47, 0.096, 29.945]], "only_these_atoms_are_printed": "those from 0.7 Å inside the outermost cations' planes to 3.7 Å outside", "atoms_x_y_z_A": "N 4.77 2.18 -3.53; N -0.50 3.24 -3.50; N 0.11 6.19 -3.50; N 2.43 4.25 -3.43; N -2.79 5.24 -3.34; N 6.98 0.23 -3.32; N 1.98 1.22 -2.79; Nb 1.25 3.00 -2.71; Nb 3.84 0.92 -2.46; Nb 4.30 6.43 -2.07; N 3.44 5.25 -0.84; N 1.19 3.28 -0.69; N 0.47 6.41 -0.67; N 4.02 2.13 -0.63; N -1.71 4.26 -0.43; N 1.45 0.23 -0.40; N 7.13 1.11 -0.31; Al 1.69 5.06 -0.23; Al 4.56 3.89 -0.18; Al -0.56 2.95 -0.05; Al 2.27 1.88 0.00; Al -1.23 5.93 0.02; Al 5.30 0.94 0.07; B 0.19 0.37 0.37; N -0.38 2.99 16.57; N 2.13 2.16 16.61; Al 3.33 0.79 17.18; Al 3.02 3.79 17.18; Al 5.87 2.57 17.21; B 0.82 2.50 17.30; Al 0.07 4.81 17.32; Al 2.10 6.61 17.32; Al -2.63 5.45 17.33; N 3.96 6.65 17.65; N 0.80 2.85 18.77; N -1.63 4.86 18.86; N 1.21 5.94 18.87; N 5.91 1.94 18.97; N 3.52 3.87 18.98; N 3.04 0.89 18.99; N -3.84 6.91 19.01; Nb 0.11 4.56 20.13; Nb 2.43 2.56 20.16; Nb -0.45 1.61 20.17; Nb -2.13 6.53 20.18; Nb 5.29 3.55 20.19; Nb 4.72 0.59 20.19; Nb 2.95 5.51 20.21"}}, "notes_on_the_results": {"doubts": ["In this stack, the film didn't keep its starting state throughout. Its middle is no longer one crystal: its layers differ, or its cells side by side do, as in domains. So no barrier or polarisation is given.", "In this stack, the bottom electrode's plane 2, counted from the film, rearranged, with atoms 1.1 Å (rms) from its crystal's sites.", "In this stack, the top electrode's plane 1, counted from the film, slid over the next by 1.7 Å, out of its crystal's stacking.", "In this stack, the bottom face reacted in the search and isn't abrupt, as the electrode took 1 of the film's N in each cell, against 7 of its cations in a plane.", "In this stack, the top face reacted in the search and isn't abrupt, as the electrode took 1 of the film's N in each cell, against 7 of its cations in a plane."]}, "run_times": ["r²SCAN+rVV10 relaxation of the film's bulk crystal in VASP (28 atoms): 6,604 s on 32 vCPUs (AMD EPYC).", "r²SCAN+rVV10, PBEsol, LDA, RPBE, TASK band edges of the film's bulk crystal in VASP (28 atoms): 261 s on 32 vCPUs (Intel Xeon).", "HSE06 band edges of the film's bulk crystal in VASP (28 atoms): 4,354 s on 32 vCPUs (AMD EPYC).", "r²SCAN+rVV10 Berry phases and PBEsol optical permittivity of the film's bulk crystal in VASP (28 atoms): 1,156 s on 32 vCPUs (AMD EPYC).", "r²SCAN+rVV10 relaxation of an electrode's bulk crystal in VASP (8 atoms): 891 s on 16 vCPUs (AMD EPYC).", "search for an interface's structure with the learned potential PET-MAD, 2 runs (105 atoms): 493 to 545 s each on 32 vCPUs (AMD EPYC).", "first relaxation of a capacitor with the learned potential PET-MAD, 8 runs (133 to 161 atoms): 14 to 17 s each on 8 vCPUs (AMD EPYC).", "r²SCAN+rVV10 relaxation of a capacitor in VASP, with steps from PET-MAD, 9 runs (133 to 161 atoms): 1,837 to 5,697 s each on 32 vCPUs (AMD EPYC, Intel Xeon).", "r²SCAN+rVV10 single point of a capacitor in VASP, with Bader charges by critic2 (161 atoms): 1,564 s on 32 vCPUs (AMD EPYC).", "PBEsol, LDA, RPBE single points of a capacitor in VASP (161 atoms): 1,089 s on 32 vCPUs (AMD EPYC).", "PBEsol single point of a capacitor in VASP (161 atoms): 1,013 s on 32 vCPUs (AMD EPYC).", "r²SCAN+rVV10 single point of a capacitor with spin in VASP (161 atoms): 3,166 s on 32 vCPUs (Intel Xeon).", "TASK single point of a capacitor in VASP (161 atoms): 939 s on 32 vCPUs (Intel Xeon).", "r²SCAN+rVV10 band edges and Berry phase of a crystal that repeats the film's middle in VASP (28 atoms): 212 s on 32 vCPUs (AMD EPYC)."]}